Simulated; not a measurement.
{"formula": "KTiSnCl6", "space_group": "C2/c", "property": "relaxed structure and formation energy", "method": {"name": "r²SCAN+U+rVV10 (U = 1.4 eV on Ti)", "program": "dft", "known_error": "On oxides and halides with a U in our tests, it missed measured formation enthalpies by 0.03 eV per atom and volumes by 2% on average. Its competing phases and elements may have used any of our builds. Put on one zero, their energies agreed within 0.13 meV per atom in nine of ten, but about one magnetic run in fifty ended in another state."}, "notes": ["A learned potential took the relaxation's first steps, and DFT finished it. No distortion of lower symmetry was looked for, except any that an order of spins or orbitals brings, so the crystal may be unstable against one.", "The values with spin–orbit coupling rest on a further run, with no atom moved and the spins started along c. All the others leave it out.", "The hull is built from a list of measured and predicted phases of these elements, in the same method. Most of those were relaxed by a learned potential and then loosely by DFT, which in a few left the potential's cell as it was.", "The energies of the metals with a U, and of O₂, F₂ and Cl₂, each have a shift that is fitted to measured formation enthalpies.", "A label such as Cl1 counts that element's sites, in the structure's order.", "The formation energy is relative to bcc K, Ti's fitted energy, grey Sn and Cl₂'s fitted energy.", "Our list of phases has no other structure of this formula, so none was compared.", "In our tests on five chlorides and bromides, the gap in r²SCAN with a U was up to 1.5 eV too narrow.", "r²SCAN+U+rVV10 can choose the wrong magnetic order, or give one to a crystal that really has none.", "A U can give moments to a compound with one d electron that really has none, as it does the metal SrVO₃, and VO₂, whose ions really pair.", "With a U, an order of the d orbitals can distort a crystal far more than it really does."], "caution": "Some of these results are doubtful; see the notes after them.", "values": {"formation_energy_eV_per_atom": -1.711, "energy_above_hull_meV_per_atom": 34, "band_gap_eV": 1.57, "gap_is_direct": false, "least_direct_gap_eV": 1.65, "density_g_per_cm3": 2.65, "volume_Å3_per_atom": 29.08, "magnetic_order": "ferromagnetic", "kind_of_order_is_decided_in_this_method": false, "net_moment_μB_per_formula_unit": 1.0, "formation_energy_with_spin_orbit_eV_per_atom": -1.707, "band_gap_with_spin_orbit_eV": 1.57, "dimensions_of_bonding": 3, "is_polar": false, "nearest_neighbours_Å": {"Ti–Cl": 2.42, "Sn–Cl": 2.76, "K–Cl": 3.07}, "neighbours": {"K": "6 Cl (2 at 3.07 and 4 at 3.08 Å) [KCl₆ octahedron, angles 85 to 95°]", "Ti": "6 Cl (2 at 2.42, 2 at 2.44 and 2 at 2.47 Å) [TiCl₆ octahedron]", "Sn": "6 Cl (2 at 2.76, 2 at 2.82 and 2 at 2.90 Å) [SnCl₆ octahedron, angles 72 to 99°]", "Cl1": "1 Ti at 2.42 Å, 1 Sn at 2.90 Å and 1 K at 3.07 Å", "Cl2": "1 Ti at 2.44 Å, 1 Sn at 2.82 Å and 1 K at 3.08 Å", "Cl3": "1 Ti at 2.47 Å, 1 Sn at 2.76 Å and 1 K at 3.08 Å"}, "shortest_distances_of_other_pairs_Å": {"Ti–Sn": 3.98}, "lowest_mixture_of_other_formulas": [{"formula": "KSn2Cl5", "space_group": "I4/mcm", "share_of_atoms": 0.444, "formation_energy_eV_per_atom": -1.444, "structure_is_from": "the Materials Project"}, {"formula": "TiCl3", "space_group": "P-1", "share_of_atoms": 0.37, "formation_energy_eV_per_atom": -1.898, "structure_is_from": "the Materials Project"}, {"formula": "K3TiCl6", "space_group": "P2_1/c", "share_of_atoms": 0.185, "formation_energy_eV_per_atom": -2.157, "structure_is_from": "the Materials Project"}], "energy_above_that_mixture_meV_per_atom": 34}, "structure": {"cell": {"a": 6.847, "b": 12.2, "c": 12.532, "beta": 90.35}, "sites": [["K", "4a", 0, 0, 0], ["Ti", "4e", 0, 0.3318, 0.25], ["Sn", "4e", 0, 0.6651, 0.25], ["Cl", "8f", 0.1294, 0.473, 0.1344], ["Cl", "8f", 0.1488, 0.1945, 0.1346], ["Cl", "8f", 0.2003, 0.1756, 0.6392]], "relaxed_in": "r²SCAN+U+rVV10 (U = 1.4 eV on Ti)", "before_relaxation": {"source": "a calculated one from the Alexandria database", "space_group": "P-31c", "cell": {"a": 7.011, "c": 13.244}, "sites": [["K", "2b", 0, 0, 0], ["Ti", "2c", "1/3", "2/3", 0.25], ["Sn", "2d", "2/3", "1/3", 0.25], ["Cl", "12i", 0.0427, 0.3886, 0.1431]]}}, "notes_on_the_results": {"notes": ["The lowest orders that were compared lie within 1 meV per magnetic atom of each other, so in this method the crystal would order only below about 10 K, if at all, unless other pairs of spins couple more strongly.", "The crystal's relaxation began in space group P-31c with 18 atoms in the primitive cell, and didn't keep that symmetry.", "Through its 6 Cl, Ti shares edges with 3 Sn. Through its 6 Cl, Sn shares edges with 3 Ti. That count leaves out K.", "The magnetic order is undecided, since the lowest states are too close to rank with confidence.", "Occupations of the d shells' natural orbitals, out of 1 for each spin, with U = 1.4 eV on Ti: Ti, majority 0.99, 0.26, 0.23, 0.11 × 2 and minority 0.23, 0.21, 0.09 × 2, 0.07.", "The electrons with a U may settle in several states, and this is the lowest that a search found in this cell. The orbitals with a U have less symmetry than the starting structure, and the atoms were free to follow.", "The band gap is indirect, from the zone-boundary point k = (0.5, 0.5, −0.5) to a point near k = (0, 0.44, 0). Both edges of the gap belong to the majority spin. The least direct gap within one spin lies at the zone-boundary point k = (0.5, 0.5, −0.5). Here k is in the reciprocal axes of the conventional cell."]}, "run_times": {"relaxation_and_ground_state": ["The learned potential PET-MAD, first guess at the structure, which DFT may not use (18 atoms): 17 s on 4 vCPUs (AMD EPYC).", "r²SCAN+U+rVV10 single point (18 atoms, 32 k-points, spin-polarised): 2.0 min on 4 vCPUs (Intel Xeon).", "r²SCAN+U+rVV10 search for the lowest filling of the orbitals, 3 runs (18 atoms, spin-polarised, light settings): from 33 s (9 k-points) to 16 min (12 k-points) on 4 vCPUs (Intel Xeon), summing to 22 min.", "r²SCAN+U+rVV10 single point, 11 runs (18 atoms): from 15 s (18 k-points, light settings) to 2.2 min (32 k-points, spin-polarised) on 4 vCPUs (Intel Xeon), summing to 9.5 min.", "r²SCAN+U+rVV10 single point, 12 runs (spin-polarised, light settings): from 9 s (18 atoms, 18 k-points) to 32 s (36 atoms, 12 k-points) on 16 vCPUs (Intel Xeon), summing to 3.9 min.", "r²SCAN+U+rVV10 relaxation, 5 runs (18 atoms, spin-polarised): from 6 s (16 k-points, 2 steps) to 58 s (16 k-points, 9 steps) on 16 vCPUs, summing to 2.5 min.", "r²SCAN+U+rVV10 single point with band energies, 3 runs (18 atoms, spin-polarised): from 17 s (18 k-points, bands at 18 k-points) to 48 s (75 k-points, bands at 37 k-points) on 16 vCPUs (Intel Xeon), summing to 1.9 min.", "r²SCAN+U+rVV10+SOC single point with band energies (18 atoms, 18 k-points, bands at 18 k-points): 73 s on 16 vCPUs (Intel Xeon).", "Together these used 4.8 vCPU-hours."]}}